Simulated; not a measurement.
{"series": "Wet etching by HCl, with 3 further water molecules: M(NH₂)₂(NH₃)–NHM(NH₂)₂(NH₃)", "what_changes": "the element M", "about": "These values are gathered from the members' own records, and the series may have further members that aren't given here. A pair of members is compared in the methods that have both. The methods disagree on it if two put it in opposite orders, each by more than any stated margin, and it's otherwise too close to tell if one is within that margin. Signs are counted likewise. A percentage is null where the mean size is within the margin. Agreement between methods doesn't show that they're right.", "quantities": [{"quantity": "the free-energy barrier at 25 °C, in kJ/mol, as the largest rise from the separate reactants, their complex or an intermediate", "methods_and_checks": ["Each cluster is a free molecule, whose name gives the bond that breaks after a dash, or as atoms 1 and 2 of its SMILES, and one step's rate isn't a film's etch rate. The functionals' values are def2-TZVPD single points by PySCF 2.15.1, in SMD water unless another continuum is named, on B3LYP-D4's structures, which a learned potential proposed, and with B3LYP-D4's vibrations. Any CCSD(T) is Psi4 1.11's DLPNO, with MP2's correction to the basis limit and ωB97M-V's solvation. The separate reactants are the cluster alone, and the etchant with its waters, each at 1 mol/L but for water, which is pure. Every method's barrier is along the path whose top is the lowest found by ωB97M-V, though it may start from a minimum beside that path, and every method's highest free energy is on that same path, which needn't be the lowest by the other methods. These calculations missed their check against measurements. ωB97M-V's barriers are 13 kJ/mol (17%) off on average for molecules in water, and order 49 of 53 clearly different pairs rightly, but its differences are about as far off as the measured ones are large. Against films' etch rates it's 27 kJ/mol (30%) off for Si, Ge and their compounds, and 44 (54%) too low for metals' oxides. It orders only 24 of 35 clear pairs of films rightly, and wrongly makes nitride faster than silica in dilute HF, and Ge slower than Si in H₂O₂.", "A metal starts with at most four neighbours here, fewer than it has in many solids, and so may react far more easily than its film. Its levels include its uptake of water, which is taken to be fast, so they aren't like for like with a nonmetal's. It can take up only the case's own few waters, which it shares with any second metal, so it may still have too few.", "The etchant's parts start together, and the cost of bringing them together from a dilute bath is left out."], "members": [{"member": "Al(NH₂)₂(NH₃)–NHAl(NH₂)₂(NH₃)", "note": "Direct. Its zero leaves out the coming together of Cl⁻ and H₃O⁺ from a dilute bath, whose free energy is +22 kJ/mol by ωB97M-V at 1 mol/L, from three waters round each. The cluster's form has NH₂(Al) and NH₂(Al)(Al) in place of the named form's NH(Al)(Al) and NH₃(Al), since none was found that is clearly lower by ωB97M-V.", "ωB97M-V": 101.1, "PBE0-D3(BJ)": 107.2, "r²SCAN-D4": 103.7, "LC-ωPBE-D3(BJ)": 105.6, "ωB97M-V in C-PCM": 105.8}, {"member": "In(NH₂)₂(NH₃)–NHIn(NH₂)₂(NH₃)", "note": "Binding first. Its zero leaves out the coming together of Cl⁻ and H₃O⁺ from a dilute bath, whose free energy is +22 kJ/mol by ωB97M-V at 1 mol/L, from three waters round each. The cluster's form has NH₂(In) and NH₂(In)(In) in place of the named form's NH(In)(In) and NH₃(In), since none was found that is clearly lower by ωB97M-V.", "ωB97M-V": 64.9, "PBE0-D3(BJ)": 68.7, "r²SCAN-D4": 60.1, "LC-ωPBE-D3(BJ)": 70.8, "ωB97M-V in C-PCM": 70.2}], "agreement": {"margin": 4.0, "all methods": {"on_each_member's_sign": {"agree": 2, "disagree": 0}, "on_each_pair's_order": {"agree": 1, "disagree": 0}}, "PBE0-D3(BJ) against ωB97M-V": {"on_each_member's_sign": {"agree": 2, "disagree": 0}, "on_each_pair's_order": {"agree": 1, "disagree": 0}, "mean_difference": 4.95, "mean_absolute_difference_as_percent_of_the_mean_size": 6.0, "mean_absolute_difference_in_changes_between_members_as_percent_of_their_mean_size": 6.4}, "r²SCAN-D4 against ωB97M-V": {"on_each_member's_sign": {"agree": 2, "disagree": 0}, "on_each_pair's_order": {"agree": 1, "disagree": 0}, "mean_difference": -1.1, "mean_absolute_difference_as_percent_of_the_mean_size": 4.5, "mean_absolute_difference_in_changes_between_members_as_percent_of_their_mean_size": 20.4}, "LC-ωPBE-D3(BJ) against ωB97M-V": {"on_each_member's_sign": {"agree": 2, "disagree": 0}, "on_each_pair's_order": {"agree": 1, "disagree": 0}, "mean_difference": 5.2, "mean_absolute_difference_as_percent_of_the_mean_size": 6.3, "mean_absolute_difference_in_changes_between_members_as_percent_of_their_mean_size": 3.9}, "ωB97M-V in C-PCM against ωB97M-V": {"on_each_member's_sign": {"agree": 2, "disagree": 0}, "on_each_pair's_order": {"agree": 1, "disagree": 0}, "mean_difference": 5.0, "mean_absolute_difference_as_percent_of_the_mean_size": 6.0, "mean_absolute_difference_in_changes_between_members_as_percent_of_their_mean_size": 1.7}}}, {"quantity": "the path's highest free energy above the separate reactants at 25 °C, in kJ/mol", "methods_and_checks": ["Each cluster is a free molecule, whose name gives the bond that breaks after a dash, or as atoms 1 and 2 of its SMILES, and one step's rate isn't a film's etch rate. The functionals' values are def2-TZVPD single points by PySCF 2.15.1, in SMD water unless another continuum is named, on B3LYP-D4's structures, which a learned potential proposed, and with B3LYP-D4's vibrations. Any CCSD(T) is Psi4 1.11's DLPNO, with MP2's correction to the basis limit and ωB97M-V's solvation. The separate reactants are the cluster alone, and the etchant with its waters, each at 1 mol/L but for water, which is pure. Every method's barrier is along the path whose top is the lowest found by ωB97M-V, though it may start from a minimum beside that path, and every method's highest free energy is on that same path, which needn't be the lowest by the other methods. These calculations missed their check against measurements. ωB97M-V's barriers are 13 kJ/mol (17%) off on average for molecules in water, and order 49 of 53 clearly different pairs rightly, but its differences are about as far off as the measured ones are large. Against films' etch rates it's 27 kJ/mol (30%) off for Si, Ge and their compounds, and 44 (54%) too low for metals' oxides. It orders only 24 of 35 clear pairs of films rightly, and wrongly makes nitride faster than silica in dilute HF, and Ge slower than Si in H₂O₂.", "A metal starts with at most four neighbours here, fewer than it has in many solids, and so may react far more easily than its film. Its levels include its uptake of water, which is taken to be fast, so they aren't like for like with a nonmetal's. It can take up only the case's own few waters, which it shares with any second metal, so it may still have too few.", "The etchant's parts start together, and the cost of bringing them together from a dilute bath is left out."], "members": [{"member": "Al(NH₂)₂(NH₃)–NHAl(NH₂)₂(NH₃)", "ωB97M-V": -217.6, "PBE0-D3(BJ)": -196.7, "r²SCAN-D4": -210.4, "LC-ωPBE-D3(BJ)": -218.7, "ωB97M-V in C-PCM": -203.9}, {"member": "In(NH₂)₂(NH₃)–NHIn(NH₂)₂(NH₃)", "ωB97M-V": -228.6, "PBE0-D3(BJ)": -206.9, "r²SCAN-D4": -235.2, "LC-ωPBE-D3(BJ)": -228.6, "ωB97M-V in C-PCM": -215.7}], "agreement": {"margin": 4.0, "all methods": {"on_each_member's_sign": {"agree": 2, "disagree": 0}, "on_each_pair's_order": {"agree": 1, "disagree": 0}}, "PBE0-D3(BJ) against ωB97M-V": {"on_each_member's_sign": {"agree": 2, "disagree": 0}, "on_each_pair's_order": {"agree": 1, "disagree": 0}, "mean_difference": 21.3, "mean_absolute_difference_as_percent_of_the_mean_size": 9.5, "mean_absolute_difference_in_changes_between_members_as_percent_of_their_mean_size": 7.3}, "r²SCAN-D4 against ωB97M-V": {"on_each_member's_sign": {"agree": 2, "disagree": 0}, "on_each_pair's_order": {"agree": 1, "disagree": 0}, "mean_difference": 0.3, "mean_absolute_difference_as_percent_of_the_mean_size": 3.1, "mean_absolute_difference_in_changes_between_members_as_percent_of_their_mean_size": 125.5}, "LC-ωPBE-D3(BJ) against ωB97M-V": {"on_each_member's_sign": {"agree": 2, "disagree": 0}, "on_each_pair's_order": {"agree": 1, "disagree": 0}, "mean_difference": -0.55, "mean_absolute_difference_as_percent_of_the_mean_size": 0.2, "mean_absolute_difference_in_changes_between_members_as_percent_of_their_mean_size": 10.0}, "ωB97M-V in C-PCM against ωB97M-V": {"on_each_member's_sign": {"agree": 2, "disagree": 0}, "on_each_pair's_order": {"agree": 1, "disagree": 0}, "mean_difference": 13.3, "mean_absolute_difference_as_percent_of_the_mean_size": 6.0, "mean_absolute_difference_in_changes_between_members_as_percent_of_their_mean_size": 7.3}}}, {"quantity": "the free energy of the whole reaction with the neutral reagent, between separate molecules with no explicit water at 25 °C, in kJ/mol", "methods_and_checks": ["Each cluster is a free molecule, whose name gives the bond that breaks after a dash, or as atoms 1 and 2 of its SMILES, and one step's rate isn't a film's etch rate. The functionals' values are def2-TZVPD single points by PySCF 2.15.1, in SMD water unless another continuum is named, on B3LYP-D4's structures, which a learned potential proposed, and with B3LYP-D4's vibrations. Any CCSD(T) is Psi4 1.11's DLPNO, with MP2's correction to the basis limit and ωB97M-V's solvation. The separate reactants are the cluster alone, and the etchant with its waters, each at 1 mol/L but for water, which is pure.", "Against eight measured equilibria, ωB97M-V's net reactions are 28 kJ/mol (109%) too favourable for the four in which HF replaces a borate's OH, and 6 (47%) off on average for the rest."], "members": [{"member": "Al(NH₂)₂(NH₃)–NHAl(NH₂)₂(NH₃)", "note": "The form of [NH2][Al]([NH2])(<-[NH3])[NH][Al]([NH2])([NH2])<-[NH3] that is used has NH₂(Al) and NH₂(Al)(Al) in place of the named form's NH(Al)(Al) and NH₃(Al), since none was found that is clearly lower by ωB97M-V.", "ωB97M-V": -100.2, "PBE0-D3(BJ)": -95.5, "r²SCAN-D4": -97.3, "LC-ωPBE-D3(BJ)": -96.6, "CCSD(T)": -102.6, "ωB97M-V in C-PCM": -100.0}, {"member": "Ga(NH₂)₂(NH₃)–NHGa(NH₂)₂(NH₃)", "note": "The form of [NH2][Ga]([NH2])(<-[NH3])[NH][Ga]([NH2])([NH2])<-[NH3] that is used has NH₂(Ga) and NH₂(Ga)(Ga) in place of the named form's NH(Ga)(Ga) and NH₃(Ga), since none was found that is clearly lower by ωB97M-V.", "ωB97M-V": -101.1, "PBE0-D3(BJ)": -97.5, "r²SCAN-D4": -99.0, "LC-ωPBE-D3(BJ)": -94.8, "CCSD(T)": -99.5, "ωB97M-V in C-PCM": -101.6}, {"member": "In(NH₂)₂(NH₃)–NHIn(NH₂)₂(NH₃)", "note": "The form of [NH2][In]([NH2])(<-[NH3])[NH][In]([NH2])([NH2])<-[NH3] that is used has NH₂(In) and NH₂(In)(In) in place of the named form's NH(In)(In) and NH₃(In), since none was found that is clearly lower by ωB97M-V.", "ωB97M-V": -122.7, "PBE0-D3(BJ)": -120.1, "r²SCAN-D4": -123.9, "LC-ωPBE-D3(BJ)": -117.0, "CCSD(T)": -119.4, "ωB97M-V in C-PCM": -122.5}], "agreement": {"margin": 4.0, "all methods": {"on_each_member's_sign": {"agree": 3, "disagree": 0}, "on_each_pair's_order": {"agree": 2, "disagree": 0, "too_close_to_tell": 1}}, "PBE0-D3(BJ) against ωB97M-V": {"on_each_member's_sign": {"agree": 3, "disagree": 0}, "on_each_pair's_order": {"agree": 2, "disagree": 0, "too_close_to_tell": 1}, "mean_difference": 3.63, "mean_absolute_difference_as_percent_of_the_mean_size": 3.4, "mean_absolute_difference_in_changes_between_members_as_percent_of_their_mean_size": 9.3}, "r²SCAN-D4 against ωB97M-V": {"on_each_member's_sign": {"agree": 3, "disagree": 0}, "on_each_pair's_order": {"agree": 2, "disagree": 0, "too_close_to_tell": 1}, "mean_difference": 1.27, "mean_absolute_difference_as_percent_of_the_mean_size": 1.9, "mean_absolute_difference_in_changes_between_members_as_percent_of_their_mean_size": 18.2}, "LC-ωPBE-D3(BJ) against ωB97M-V": {"on_each_member's_sign": {"agree": 3, "disagree": 0}, "on_each_pair's_order": {"agree": 2, "disagree": 0, "too_close_to_tell": 1}, "mean_difference": 5.2, "mean_absolute_difference_as_percent_of_the_mean_size": 4.8, "mean_absolute_difference_in_changes_between_members_as_percent_of_their_mean_size": 12.0}, "CCSD(T) against ωB97M-V": {"on_each_member's_sign": {"agree": 3, "disagree": 0}, "on_each_pair's_order": {"agree": 2, "disagree": 0, "too_close_to_tell": 1}, "mean_difference": 0.833, "mean_absolute_difference_as_percent_of_the_mean_size": 2.3, "mean_absolute_difference_in_changes_between_members_as_percent_of_their_mean_size": 25.3}, "ωB97M-V in C-PCM against ωB97M-V": {"on_each_member's_sign": {"agree": 3, "disagree": 0}, "on_each_pair's_order": {"agree": 2, "disagree": 0, "too_close_to_tell": 1}, "mean_difference": -0.0333, "mean_absolute_difference_as_percent_of_the_mean_size": 0.3, "mean_absolute_difference_in_changes_between_members_as_percent_of_their_mean_size": 3.1}}}]}